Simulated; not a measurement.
{"formula": "PS3F", "space_group": "Pc", "property": "Raman spectrum", "method": {"name": "harmonic modes at Γ, from force constants by displacements in r²SCAN+rVV10, and Born charges and Raman tensors by perturbation theory in r²SCAN, with Placzek's formula for a powder's areas at 532 nm and 300 K, off resonance", "program": "The DFT code, with our own scripts for the modes, their symmetries and their areas", "known_error": "In our tests on 40 insulators, half of 110 measured Raman lines were met within 1.4%, and nine in ten within 7%; the line of largest area was the one that is measured strongest in 8 of 10 crystals (whose spectra we took from memory), and no efficiency was set against a measured one."}, "notes": ["Strongest means of largest area. Widths aren't calculated, and a narrow line may stand taller.", "Only a few kinds of bond are examined in naming a mode's motion, so it may also stretch others.", "Stability away from Γ wasn't calculated.", "The remaining notes are on the crystal's structure and ground state.", "The gap in r²SCAN+rVV10 is typically 20 to 30% too narrow, by our tests."], "caution": "Some of these results are doubtful; see the notes after them.", "structure": {"cell": {"a": 6.504, "b": 6.433, "c": 6.952, "beta": 129.59}, "sites": [["P", "2a", 0, 0.1981, 0], ["S", "2a", -0.0834, 0.1189, 0.5126], ["S", "2a", 0.2225, 0.2119, 0.872], ["S", "2a", 0.6892, 0.3665, 0.829], ["F", "2a", 0.2371, 0.2566, 0.2774]], "relaxed_in": "r²SCAN+rVV10", "starting_structure": "a calculated one from the Alexandria database"}, "values": {"lines_allowed_by_symmetry": 27, "strongest_line_cm-1": 58, "strongest_line_percent_of_area": 20, "strongest_line_efficiency_1e-9_per_cm_per_sr": 1100, "total_efficiency_1e-9_per_cm_per_sr": 5700, "lines": [{"frequency_cm-1": 32, "symmetry": "A″", "area_percent_of_strongest": null, "kinetic_energy_and_motion": "S 58%, F 26%, P 16%"}, {"frequency_cm-1": 53, "symmetry": "A″", "area_percent_of_strongest": 7, "kinetic_energy_and_motion": "S 95%"}, {"frequency_cm-1": 58, "symmetry": "A′", "area_percent_of_strongest": 100, "kinetic_energy_and_motion": "S 83%"}, {"frequency_cm-1": 71, "symmetry": "A′", "area_percent_of_strongest": 53, "kinetic_energy_and_motion": "S 78%, F 21%"}, {"frequency_cm-1": 93, "symmetry": "A″", "area_percent_of_strongest": 36, "kinetic_energy_and_motion": "S 70%, F 22%"}, {"frequency_cm-1": 117, "symmetry": "A″", "area_percent_of_strongest": 5, "kinetic_energy_and_motion": "S 89%"}, {"frequency_cm-1": 146, "symmetry": "A′", "area_percent_of_strongest": 26, "kinetic_energy_and_motion": "S 52%, F 36%"}, {"frequency_cm-1": 165, "symmetry": "A′", "area_percent_of_strongest": 24, "kinetic_energy_and_motion": "S 78%"}, {"frequency_cm-1": 179, "symmetry": "A′", "area_percent_of_strongest": 19, "kinetic_energy_and_motion": "S 81%, F 16%"}, {"frequency_cm-1": 185, "symmetry": "A″", "area_percent_of_strongest": 3, "kinetic_energy_and_motion": "S 70%, F 16%"}, {"frequency_cm-1": 217, "symmetry": "A″", "area_percent_of_strongest": 2, "kinetic_energy_and_motion": "S 62%, F 31%"}, {"frequency_cm-1": 234, "symmetry": "A″", "area_percent_of_strongest": "<1", "kinetic_energy_and_motion": "F 39%, S 39%, P 22%"}, {"frequency_cm-1": 261, "symmetry": "A′", "area_percent_of_strongest": 27, "kinetic_energy_and_motion": "S 47%, F 47%"}, {"frequency_cm-1": 279, "symmetry": "A″", "area_percent_of_strongest": 1, "kinetic_energy_and_motion": "S 54%, F 38%"}, {"frequency_cm-1": 288, "symmetry": "A′", "area_percent_of_strongest": 32, "kinetic_energy_and_motion": "S 54%, F 24%, P 22%"}, {"frequency_cm-1": 301, "symmetry": "A′", "area_percent_of_strongest": 10, "kinetic_energy_and_motion": "S 46%, F 37%, P 17%"}, {"frequency_cm-1": 308, "symmetry": "A″", "area_percent_of_strongest": 4, "kinetic_energy_and_motion": "S 57%, F 27%, P 16%"}, {"frequency_cm-1": 404, "symmetry": "A″", "area_percent_of_strongest": 1, "kinetic_energy_and_motion": "S 63%, P 25%; stretches P–S"}, {"frequency_cm-1": 410, "symmetry": "A′", "area_percent_of_strongest": 73, "kinetic_energy_and_motion": "S 75%, P 17%; stretches P–S"}, {"frequency_cm-1": 463, "symmetry": "A′", "area_percent_of_strongest": 11, "kinetic_energy_and_motion": "P 57%, S 41%; stretches P–S"}, {"frequency_cm-1": 487, "symmetry": "A″", "area_percent_of_strongest": 3, "kinetic_energy_and_motion": "S 93%"}, {"frequency_cm-1": 501, "symmetry": "A′", "area_percent_of_strongest": 25, "kinetic_energy_and_motion": "S 90%"}, {"frequency_cm-1": 532, "symmetry": "A″", "area_percent_of_strongest": "<1", "kinetic_energy_and_motion": "P 57%, S 40%; stretches P–S"}, {"frequency_cm-1": 693, "symmetry": "A″", "area_percent_of_strongest": 8, "kinetic_energy_and_motion": "P 48%, S 39%; stretches P–S"}, {"frequency_cm-1": 704, "symmetry": "A′", "area_percent_of_strongest": 34, "kinetic_energy_and_motion": "P 47%, S 38%; stretches P–S"}, {"frequency_cm-1": 858, "symmetry": "A′", "area_percent_of_strongest": 3, "kinetic_energy_and_motion": "P 48%, F 47%; stretches P–F"}, {"frequency_cm-1": 860, "symmetry": "A″", "area_percent_of_strongest": "<1", "kinetic_energy_and_motion": "F 48%, P 48%; stretches P–F"}], "optical_modes_by_where_symmetry_allows_them": {"Raman and infrared": "13A′ + 14A″"}, "mean_electronic_permittivity": 3.93}, "ground_state": {"method": "r²SCAN+rVV10", "program": "dft", "energy_above_hull_meV_per_atom": 79, "magnetic_order": "none"}, "notes_on_the_results": {"notes": ["Its lines under 50 cm⁻¹ aren't counted among the strongest, in the shares or in the efficiencies. They lie close to the laser's own line, and their areas go nearly as the inverse square of an unsure frequency. As calculated, and in percent of the strongest line above 50 cm⁻¹, the area is 53 at 32 cm⁻¹.", "The line at 410 cm⁻¹ is 73% as strong as the strongest, so the calculation's error could make them change places.", "For the three strongest lines above 50 cm⁻¹, the sites with at least 15% of the kinetic energy are: S3 (43%) and S1 (34%) in the A′ line at 58 cm⁻¹; S2 (31%), S1 (29%) and P (17%) in the A′ line at 410 cm⁻¹; S3 (46%), F (21%), S1 (16%) and S2 (16%) in the A′ line at 71 cm⁻¹. An element's sites are numbered in the structure's order.", "With a least direct gap of only 2.41 eV in r²SCAN+rVV10, the Raman strengths are rough, and in our test a gap of 1.2 eV gave ZnO the wrong strongest line. They grow fast as a gap narrows, so any error in the gap shows in them, and a laser of 2.33 eV that is near the real gap, or above it, gives other strengths, by resonance.", "Polar modes are given at their transverse frequencies, with only the Raman area that is scattered within about 15 cm⁻¹ of those. Their longitudinal and oblique waves scatter at other frequencies, up to 879 cm⁻¹, and are left out of the lines, the total and the shares.", "The remaining notes are on the crystal's structure and ground state.", "The crystal's relaxation moved far from the starting structure."]}, "run_times": {"this_property": ["r²SCAN+rVV10 finite-difference Γ-point phonons with their ground state (10 atoms, 72 k-points): 2.2 min on 16 vCPUs (Intel Xeon).", "r²SCAN DFPT permittivity and Born charges with their ground state (10 atoms, 72 k-points, further k-points of its own for the field's response): 12 s on 16 vCPUs (Intel Xeon).", "r²SCAN DFPT Raman tensors and χ⁽²⁾ with their ground state (10 atoms, 4×4×4 k-mesh, further k-points of its own for the field's response): 71 s on 16 vCPUs (Intel Xeon).", "Together these used 58 vCPU-minutes."]}}